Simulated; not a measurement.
{"formula": "FeSO3", "space_group": "R-3", "property": "electric field gradients and quadrupole couplings", "method": {"name": "r²SCAN+U (U = 2.5 eV on Fe)", "program": "dft", "known_error": "In our tests on 74 crystals, none a known magnet or with a U, 83 quadrupole couplings lay typically 10% from the measured ones, but small ones can be far off, and in four salts with nearly degenerate d orbitals Fe's Mössbauer splittings were mostly 1.6 to 3 times too large."}, "notes": ["The gradients are for atoms at rest. Vzz is the tensor's principal value of largest size. A coupling is the size of eQVzz/h, for the isotope's tabulated quadrupole moment Q (Stone, IAEA, INDC(NDS)-0833, 2021). A site's number counts its element's sites in the structure's order.", "The gradients are those of the magnetic state, whose order, uneven filling of the orbitals or slight distortion can give a site a gradient or an asymmetry that the structure's symmetry forbids. Where it makes a site's atoms differ, the largest is given. An NQR line leaves out the hyperfine field of that order, which would split it.", "The remaining notes are on the crystal's structure and ground state.", "In our tests on oxides, the gap in r²SCAN with a U missed measured ones by 0.5 eV on average, and was about as often too wide as too narrow.", "r²SCAN+U can choose the wrong magnetic order, or give one to a crystal that really has none."], "caution": "The crystal's structure or ground state is in some doubt; see the notes after the results.", "values": {"sites": {"Fe": {"Vzz_1e21_V_per_m2": 17.9, "asymmetry": 0.2}, "S": {"Vzz_1e21_V_per_m2": -21.9, "asymmetry": 0.04, "isotope": "33S", "quadrupole_coupling_size_MHz": 36.7, "highest_NQR_line_MHz": 18.3}, "O1": {"Vzz_1e21_V_per_m2": 12.7, "asymmetry": 0.34, "Vzz_axis": "towards a neighbouring S", "isotope": "17O", "quadrupole_coupling_size_MHz": 7.86, "highest_NQR_line_MHz": 2.31}, "O2": {"Vzz_1e21_V_per_m2": 12.7, "asymmetry": 0.45, "Vzz_axis": "towards a neighbouring S", "isotope": "17O", "quadrupole_coupling_size_MHz": 7.83, "highest_NQR_line_MHz": 2.27}, "O3": {"Vzz_1e21_V_per_m2": 13.5, "asymmetry": 0.44, "Vzz_axis": "towards a neighbouring S", "isotope": "17O", "quadrupole_coupling_size_MHz": 8.36, "highest_NQR_line_MHz": 2.42}}}, "structure": {"cell": {"a": 12.799, "c": 7.811}, "sites": [["Fe", "18f", 0.0481, 0.2729, 0.0869], ["S", "18f", 0.0122, 0.1696, 0.6943], ["O", "18f", 0.017, 0.7328, 0.3674], ["O", "18f", 0.0377, 0.856, 0.1201], ["O", "18f", 0.0903, 0.8507, 0.7222]], "relaxed_in": "r²SCAN+U (U = 2.5 eV on Fe)", "starting_structure": "a measured one from the Crystallography Open Database"}, "ground_state": {"method": "r²SCAN+U", "program": "dft", "energy_above_hull_meV_per_atom": 83, "magnetic_order": "antiferromagnetic"}, "notes_on_the_results": {"notes": ["By Löwdin's projections, O1's p orbital along the axis of Vzz holds 1.45 electrons, and the two across it 1.81 each on average; O2's p orbital along the axis of Vzz holds 1.45 electrons, and the two across it 1.81 each on average; O3's p orbital along the axis of Vzz holds 1.44 electrons, and the two across it 1.81 each on average. These counts move charge from anions to cations, so they compare only between sites with like neighbours, and to about 0.03 electron. In our tests such counts followed large changes of a gradient, but not always those of about 10%.", "The remaining notes are on the crystal's structure and ground state.", "One compound that might be among its lowest competing phases, Fe₇S₈ (from the Materials Project, space group P3_121, with 45 atoms in its primitive cell), went uncalculated, so the energy above the hull may be too low.", "The electrons with a U may settle in several states, and this is the lowest that a search found in this cell."]}, "run_times": {"this_property": ["r²SCAN+U single point with electric field gradients (30 atoms, 5×5×5 k-mesh, spin-polarised): 60 s on 16 vCPUs (AMD EPYC).", "r²SCAN+U single point (30 atoms, 5×5×5 k-mesh, spin-polarised): 62 s on 16 vCPUs (AMD EPYC).", "Together these used 33 vCPU-minutes."]}}